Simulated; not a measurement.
{"formula": "Mg2As", "space_group": "I4/mmm", "property": "optical response and colour of a metal", "method": {"name": "r²SCAN", "program": "dft", "known_error": "In our tests on 21 metals, its reflectance near 633 nm missed the measured one by 4 percentage points in the median, but by 19 to 28 in copper, TiN and AuAl₂, and in an earlier test by 38 in VN."}, "notes": ["The spectrum is that of independent particles, without local fields or spin–orbit coupling. The free electrons' damping isn't calculated, but taken as 0.1 eV. The transitions between bands are smeared by 0.1 eV, and their lifetimes, which would smooth peaks and dips, are left out.", "A reflectance is a flat surface's at normal incidence, and the colour is that of its mirror reflection in daylight. They and ε are means over polarisations. The film is free-standing and has that mean ε, and the sunlight is AM1.5G. The sphere is far smaller than the wavelength, and a value for a range is a mean over photon energy. The dip is the lowest clear local minimum from 390 to 750 nm, and its place is only rough.", "The lowest plasmon is taken as the first energy at which ε₁ rises through zero with an ε₂ under 2, or under 5 if that zero is sharp. The strongest peak of energy loss can lie far higher."], "structure": {"cell": {"a": 4.1, "c": 13.977}, "sites": [["Mg", "4c", 0, 0.5, 0], ["Mg", "4e", 0, 0, 0.1715], ["As", "4e", 0, 0, 0.3618]], "relaxed_in": "r²SCAN", "starting_structure": "a calculated one from the Open Quantum Materials Database"}, "values": {"unscreened_plasma_energy_of_free_electrons_eV": 2.39, "least_unscreened_plasma_energy_over_polarisations_eV": 1.86, "polarisation_of_plasmon_and_onset": "across c", "lowest_plasmon_eV": 0.64, "interband_onset_eV": 1.1, "width_of_clear_window_above_plasmon_eV": 0.45, "reflectance_percent": {"450 nm": 42, "550 nm": 53, "633 nm": 46, "650 nm": 45}, "permittivity_at_633_nm": {"ε1": 23, "ε2": 12}, "dip_in_reflectance": {"wavelength_nm": 450, "reflectance_percent": 42}, "interband_ε2": {"0.5 eV": 0.04, "0.75 eV": 0.1, "1 eV": 0.4, "1.25 eV": 1.4, "1.5 eV": 4.9, "2 eV": 14, "3 eV": 16, "5 eV": 12}, "colour_CIELAB": {"L*": 77, "a*": -7, "b*": 8, "C*": 11}, "sunlight_absorbed_by_an_opaque_piece_percent": 58, "daylight_through_a_10_nm_film_percent": 19, "width_of_hyperbolic_range_eV": 0.07, "absorption_of_a_small_sphere_in_water_um2_per_um3": {"400 to 700 nm": 8.6, "700 to 1350 nm": 1.1}, "mean_interband_ε2_from_800_to_2500_nm": 1.2}, "ground_state": {"method": "r²SCAN", "program": "dft", "energy_above_hull_meV_per_atom": 127, "magnetic_order": "none"}, "notes_on_the_results": {"notes": ["The free electrons' plasma energy is 2.39 eV (2.6 across c and 1.9 along c). The plasmon is given for light polarised across c, where the crystal conducts best. With the transitions between bands, the lowest plasmon lies at 0.64 eV, where that polarisation's ε₁ rises through zero and ε₂, with the free electrons' part, is 2.6. With such a loss a zero counts only if its width is under a fifth of its energy, and this one's width is 0.10 eV, which depends on the assumed damping. By axis, the lowest plasmons are: 0.64 eV across c and none under 8 eV (a zero at 0.46 eV is too damped) along c.", "Up to 8 eV, the mean ε₂ of the transitions between bands has local peaks of 26 at 2.3 eV and 18 at 3.2 eV. For light polarised across c, the ε₂ of the transitions between bands first reaches 1 at 1.10 eV. It stays under 1 from the plasmon up to 1.10 eV, which is a clear window of 0.45 eV.", "At 633 nm, depending on the polarisation, it reflects 48% across c and 44% along c, a contrast of 4 points.", "Between 0.5 and 5 eV, a small sphere of it in water absorbs with its most prominent peak at 0.59 eV, where its cross-section for each volume is 13 μm² per μm³ and ε is −3.1 + 3.3i for the polarisation that absorbs most. By 5 eV that cross-section has risen further, to 46. The sphere's plasmon needs ε₁ near −3.5 and a small ε₂.", "From 0.51 eV to 0.58 eV the crystal is hyperbolic: ε₁ is negative for one polarisation and positive for another, and in both larger in size than ε₂. The loss matters least at 0.53 eV, where ε is −7.7 + 4.5i across c and 4.0 + 2.3i along c. Its lower end is set by the positive ε₁, and just beyond it ε is 2.5 + 2.7i along c. Its upper end is set by the negative ε₁, and just beyond it ε is −3.1 + 3.3i across c."]}, "run_times": {"this_property": ["r²SCAN single point with independent-particle optics (6 atoms, 512 k-points, 71 bands, k·p interpolation between the k-points): 48 s on 4 vCPUs (Intel Xeon)."]}}